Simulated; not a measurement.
{"formula": "Ti4AlCN2", "space_group": "P6_3/mmc", "property": "electron–phonon coupling and superconductivity", "method": {"name": "Harmonic phonons and their coupling to the electrons by linear response in r²SCAN, without spin–orbit coupling, and then the isotropic Eliashberg equations, with an assumed μ* of 0.13, the conventional value (arXiv:cond-mat/9604124), which we take at the phonons' root mean square energy", "program": "dft", "known_error": "In our tests on 39 superconductors it gave 0.3 to 5.5 times the measured transition temperature, and typically 1.3 times, on 20 its λ was typically 1.5 times the value inferred from experiment, and a few metals that hardly superconduct, or don't, got transitions of up to 12 K."}, "notes": ["The mesh of phonons stands for a supercell 12 Å wide. The electrons' smearing of 0.4 eV, with which the phonons were calculated, can hide a weak charge-density wave. For the sums over the Fermi surface, the phonons and their coupling were interpolated onto a much denser mesh.", "Our own script gets the gap at 0 K, which is Δ and not 2Δ, from the isotropic transition by Mitrović's fit, the coherence length from that gap, and the penetration depth from λ and the plasma energy, as means over directions for a crystal without defects."], "caution": "Some of these results are doubtful; see the notes after them.", "structure": {"cell": {"a": 3.003, "c": 23.45}, "sites": [["Ti", "4e", 0, 0, 0.1551], ["Ti", "4f", "1/3", "2/3", 0.0528], ["Al", "2c", "1/3", "2/3", 0.25], ["C", "2a", 0, 0, 0], ["N", "4f", "1/3", "2/3", 0.6068]], "relaxed_in": "r²SCAN", "starting_structure": "a calculated one, made by putting other elements into a structure from the Materials Project or the Crystallography Open Database and relaxing it with the learned potential PET-OMat"}, "values": {"electron_phonon_coupling_lambda": 0.45, "lambda_by_the_element_that_moves": {"Ti": 0.25, "Al": 0.06, "C": 0.04, "N": 0.11}, "three_lowest_branches_share_of_lambda_percent": 5, "most_strongly_coupled_share_of_the_zone_that_gives_half_of_lambda_percent": 38, "superconducting_temperature_K": 1.6, "superconducting_temperature_at_other_mu_star_K": {"0.10": 3.2, "0.16": 0.69}, "superconducting_temperature_anisotropic_K": 1.7, "superconducting_temperature_by_mcmillans_formula_K": 1.9, "superconducting_temperature_by_allen_and_dynes_formula_K": 1.9, "superconducting_gap_meV": 0.25, "gap_spread_percent": 66, "london_penetration_depth_nm": 110, "coherence_length_nm": 130, "sommerfeld_coefficient_with_phonon_enhancement_mJ_per_K2_per_mol_of_formula_units": 11, "states_of_both_spins_at_fermi_level_per_eV_per_atom": 0.41, "plasma_energy_eV": 2.1, "root_mean_square_fermi_speed_1e6_m_per_s": 0.21, "coupling_weighted_logarithmic_mean_phonon_energy_meV": 39, "coupling_weighted_root_mean_square_phonon_energy_meV": 48, "lambda_times_mean_square_phonon_energy_meV2": 1000, "phonon_energy_below_which_half_of_lambda_lies_meV": 37, "highest_phonon_energy_meV": 87}, "ground_state": {"method": "r²SCAN", "program": "dft", "energy_above_hull_meV_per_atom": 9, "magnetic_order": "none"}, "notes_on_the_results": {"notes": ["The anisotropic transition temperature is from equations that let the gap vary over the Fermi surface, and follow the density of states away from the Fermi level. At a quarter of that temperature, the middle 90% of the states at the Fermi level have gaps of 0.18 to 0.34 meV, a spread of 66% of their mean.", "With an eighth of the points on the mesh for the Fermi surface, λ comes out within 1%, and the transition within 0.1 K. The full mesh's density of states is within 3% of the converged one. The phonons' own mesh wasn't refined. At q = (0, 0, 0.5) and q = (0.5, 0, 0.5) in the reciprocal axes of the cell that is given, where a distortion would double the primitive cell, the phonons are merely interpolated, so an instability there could be missed."]}, "run_times": {"this_property": ["r²SCAN single point, 2 runs (16 atoms): 5 s (64 k-points) and 18 s (768 k-points) on 4 vCPUs (Intel Xeon).", "r²SCAN relaxation (16 atoms, 288 k-points, 4 steps): 13 s on 16 vCPUs (Intel Xeon).", "r²SCAN DFPT electron–phonon coupling with its ground state, Boltzmann resistivity and Eliashberg equations (16 atoms, 432 k-points, 16-point q-mesh, 8,192-point fine k- and q-mesh): 92 min on 60 vCPUs (Intel Xeon).", "Together these used 92 vCPU-hours."]}}